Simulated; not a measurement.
{"formula": "Ga3AlP4", "space_group": "P-43m", "property": "relaxed structure and formation energy", "method": {"name": "r²SCAN", "program": "dft", "known_error": "On compounds other than oxides and halides in our tests, it missed measured formation enthalpies by 0.06 eV per atom and volumes by 1.6% on average. Its competing phases and elements may have used one too. Put on one zero, their energies agreed within 0.13 meV per atom in nine of ten, but about one magnetic run in fifty ended in another state."}, "notes": ["A learned potential took the relaxation's first steps, and DFT finished it. No distortion of lower symmetry was looked for, except any that an order of spins or orbitals brings, so the crystal may be unstable against one.", "The hull is built from a list of measured and predicted phases of these elements, in the same method. Most of those were relaxed by a learned potential and then loosely by DFT, which in a few left the potential's cell as it was.", "The gap in r²SCAN is typically 20 to 30% too narrow, by our tests."], "values": {"formation_energy_eV_per_atom": -0.578, "energy_above_hull_meV_per_atom": 3, "cohesive_energy_eV_per_atom": 3.78, "band_gap_eV": 1.88, "gap_is_direct": false, "least_direct_gap_eV": 1.94, "density_g_per_cm3": 3.67, "volume_Å3_per_atom": 20.35, "magnetic_order": "none", "dimensions_of_bonding": 3, "is_polar": false, "nearest_neighbours_Å": {"Al–P": 2.36, "Ga–P": 2.36}, "neighbours": {"Ga": "4 P at 2.36 Å [GaP₄ tetrahedron]", "Al": "4 P at 2.36 Å [AlP₄ tetrahedron]", "P": "1 Al at 2.36 Å and 3 Ga at 2.36 Å"}, "shortest_distances_of_other_pairs_Å": {"Ga–Ga": 3.86, "Ga–Al": 3.86}, "lowest_mixture_of_other_formulas": [{"formula": "GaP", "space_group": "F-43m", "share_of_atoms": 0.75, "formation_energy_eV_per_atom": -0.526, "structure_is_from": "the Materials Project"}, {"formula": "AlP", "space_group": "F-43m", "share_of_atoms": 0.25, "formation_energy_eV_per_atom": -0.746, "structure_is_from": "the Materials Project"}], "energy_above_that_mixture_meV_per_atom": 3}, "structure": {"cell": {"a": 5.46}, "sites": [["Ga", "3c", 0, 0.5, 0.5], ["Al", "1a", 0, 0, 0], ["P", "4e", 0.25, 0.25, 0.25]], "relaxed_in": "r²SCAN", "before_relaxation": {"source": "an ordered model of a disordered alloy, made by putting other elements into a structure from the Materials Project or the Crystallography Open Database and relaxing it with the learned potential PET-OMat", "space_group": "P-43m", "cell": {"a": 5.507}, "sites": [["Ga", "3c", 0, 0.5, 0.5], ["Al", "1a", 0, 0, 0], ["P", "4e", 0.2494, 0.2494, 0.2494]]}}, "notes_on_the_results": {"notes": ["Through its 4 P, Ga shares corners with 8 Ga (Ga–P–Ga 109°) and 4 Al. Through its 4 P, Al shares corners with 12 Ga.", "The formation energy is relative to α-Ga, fcc Al and black P (measured enthalpies usually start from red P or else from white P, which lies higher).", "Another structure of this formula, one from Alexandria in space group I-42m, is level with the crystal, and has nearly the same volume.", "No moments survive from a start with parallel spins.", "The band gap is indirect, from Γ to a point near k = (0.12, 0, 0). At their nearest, the two edges' k-points lie 0.14 Å⁻¹ apart. The least direct gap lies at Γ. Here k is in the reciprocal axes of the conventional cell."]}, "run_times": {"relaxation_and_ground_state": ["The learned potential PET-MAD, first guess at the structure, which DFT may not use (8 atoms): 13 s on 4 vCPUs (AMD EPYC).", "r²SCAN single point, 2 runs (8 atoms): 4 s (54 k-points, spin-polarised) and 5 s (256 k-points) on 4 vCPUs.", "r²SCAN relaxation (8 atoms, 54 k-points, 4 steps): 4 s on 4 vCPUs (AMD EPYC 9R45).", "r²SCAN single point with band energies, 3 runs (8 atoms, 54 k-points): from 3 s (bands at 15 k-points) to 6 s (bands at 36 k-points) on 4 vCPUs, summing to 14 s.", "Together these used 2.7 vCPU-minutes."]}}